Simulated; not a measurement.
{"material": "amorphous SiO₂/largely crystalline HfO₂ with an oxide layer of 75% Tc and 25% Be", "family": "dipole layers between amorphous silica and largely crystalline hafnia", "design": {"dopant": "Be", "codopant": "Tc", "share": 75}, "added_cations_1e14_per_cm2": {"Be": 1.81, "Tc": 5.44}, "method": "Learned potentials made this structure. NEP89 quenched the two films, and PET-MAD relaxed them, and then, with every mass set to 25 u, melted the middle of the stack at 5000 K, held it at 3200 K for 4.5 ps, cooled it to 1400 K in 9 ps and then to 100 K, and relaxed it. r²SCAN at 500 eV (PAW, Γ point, dipole correction) then relaxed it for up to 12 steps, towards 0.12 eV/Å. Atoms tagged 0 stayed where the potentials put them, and those tagged 2 moved as one body. The undoped stacks' and crystalline oxides' values were calculated beforehand in the DFT code, with the same PAW files. A threshold shift is the vacuum step of a blank, which is the same stack with a layer of HfO₂, less this stack's. In trials with Tc alone, no chain of bonds joined the silica to the hafnia in 8 of 11 cells. The shift of such a cell is that of two separate faces with the oxide between them, and not of a bonded gate stack.", "check_against_measurements": "This method missed its check: for six elements, differences between mean shifts were 0.32 V off, where 0.25 was allowed and predicting no change gives 0.44. That supports a large change's direction, and not its size. The other quantities are unchecked. No measured shift was compared for Be. No measured shift was compared for Tc.", "limits": "There is no silicon channel, gate metal or fixed charge, and the layer was put at the interface by hand. The potentials have no explicit long-range electrostatics. PET-MAD's energies favour large dipoles more than r²SCAN's do, so it probably exaggerates differences between layers. The slab's free faces can set its gap. The melt's height is fixed by an assumed volume for each oxide, which the added thickness mostly repeats.", "note": "This is one small glass. Its step scatters from glass to glass by 0.6 to 1.2 V, depending on the layer, so only the mean of many is a prediction. A state's shares are as the DFT code divides it among the atoms, and another division would give other shares.", "zero_of_the_shifts": "The blank only adds HfO₂ to HfO₂, which should shift nothing, yet its vacuum step lies 0.26 ± 0.05 V from that of the stack with no layer, for an unknown cause. So the zero of these shifts is unsure by about that much, and those from the blank were mostly more negative than the measured ones.", "r2SCAN": {"vacuum_step_hafnia_less_silica_eV": -1.289, "slab_gap_eV": 0.489, "highest_filled_state_shares": {"O": 0.95, "Si": 0.0, "Hf": 0.05, "Tc": 0.0, "Be": 0.0}, "lowest_empty_state_shares": {"O": 0.48, "Si": 0.0, "Hf": 0.02, "Tc": 0.5, "Be": 0.0}, "threshold_shift_V": -0.572, "largest_force_left_eV_per_angstrom": 0.692, "dopants": {"Be": {"effective_coordination_number": 2.94, "oxygen_bond_angstrom": 1.548, "share_of_its_oxygens_on_Si": 0.2, "share_of_its_oxygens_on_Hf": 0.6}, "Tc": {"effective_coordination_number": 4.1, "oxygen_bond_angstrom": 1.744, "share_of_its_oxygens_on_Si": 0.0, "share_of_its_oxygens_on_Hf": 0.5}}, "Si_O_Si_bridges": 47, "oxygens_on_one_Si": 2, "O_O_bonds": 0}, "structure_from_the_learned_potentials": {"cell_angstrom": [10.5, 10.5, 31.0], "elements": "O O O O Si O Si O O O O O Si O O Si Si Si O Si Si O O O Si O Si O O Si O O O Si O O O O O Si Si O O Si O O O O O Si Si O O O O O O Si Si O Si O O O Si Si O O Si O O Si O Hf Hf O O O O O O O O O O O O Hf O O Hf Hf O O O Hf Hf O O Hf O Hf Hf O Hf Hf Hf Hf O O Hf O Hf O O O O O O O O O O Hf O O O O Hf Hf Hf Hf O O O O Hf O Hf O O Hf O O O O O O O O Tc O O O Be Tc Tc O O Be O O O O Tc O Tc O O O Tc O O O O", "tags": "0100111100100001010001101111000100100000111011001000101111110001101011012121122222111221122212221112111211211122221211112111212221121222222121111111111111111111111111111111111", "positions_angstrom": [[7.958, 3.794, 7.554], [6.017, 8.492, 9.984], [5.118, 6.359, 5.254], [9.864, 5.05, 6.003], [2.897, 9.679, 9.468], [0.973, 2.809, 9.825], [3.864, 4.981, 10.361], [6.467, 10.111, 12.185], [9.252, 0.925, 7.706], [0.346, 1.408, 5.573], [4.736, 4.118, 11.451], [6.62, 9.999, 7.568], [1.799, 3.466, 8.517], [5.679, 4.941, 7.343], [5.818, 0.955, 5.395], [10.444, 7.693, 11.997], [1.825, 1.175, 6.25], [5.507, 7.342, 11.028], [1.164, 7.209, 6.461], [4.845, 2.131, 5.946], [5.746, 4.946, 5.71], [6.422, 3.612, 9.59], [6.464, 2.152, 11.713], [1.703, 10.051, 6.256], [0.95, 1.284, 10.465], [4.306, 7.516, 12.162], [7.994, 6.126, 11.578], [7.492, 4.59, 11.744], [5.318, 7.782, 7.584], [0.31, 5.913, 7.035], [3.46, 8.271, 5.909], [9.776, 1.963, 17.152], [8.858, 8.914, 8.735], [5.643, 9.071, 8.517], [2.764, 8.662, 10.689], [2.117, 8.838, 8.334], [7.311, 4.863, 5.245], [4.976, 3.59, 5.194], [1.847, 2.175, 7.538], [2.095, 8.552, 6.736], [9.342, 7.466, 9.297], [9.929, 9.162, 12.409], [7.667, 0.51, 9.922], [9.296, 1.217, 6.076], [9.359, 6.52, 12.379], [3.225, 4.027, 9.184], [4.357, 10.012, 8.835], [9.771, 6.56, 8.06], [8.216, 6.546, 10.017], [6.4, 3.652, 8.027], [5.002, 7.804, 5.984], [8.697, 2.614, 5.5], [0.044, 7.663, 10.365], [8.28, 0.032, 5.527], [10.274, 0.334, 9.891], [8.697, 1.021, 12.28], [2.634, 5.859, 10.98], [8.947, 0.034, 9.033], [7.296, 0.774, 11.508], [1.45, 7.459, 12.58], [6.719, 10.214, 5.931], [3.318, 1.574, 5.672], [5.481, 2.404, 7.456], [0.744, 1.069, 12.089], [10.007, 0.255, 12.815], [8.514, 4.124, 6.058], [2.328, 0.6, 9.951], [6.064, 8.851, 5.306], [6.276, 3.641, 11.188], [6.732, 7.02, 12.029], [1.253, 4.799, 7.767], [2.764, 7.356, 11.629], [6.235, 2.462, 23.982], [8.362, 8.189, 19.377], [7.7, 2.459, 25.375], [7.176, 0.296, 16.373], [5.041, 4.18, 22.109], [0.982, 5.962, 23.986], [0.982, 9.466, 23.982], [0.985, 2.465, 23.992], [8.958, 9.475, 23.785], [3.746, 7.716, 25.741], [5.015, 0.855, 22.169], [7.273, 9.931, 21.414], [9.905, 9.376, 19.936], [6.552, 4.207, 25.804], [3.709, 9.476, 23.786], [8.189, 6.517, 16.55], [2.003, 2.252, 20.137], [3.744, 4.214, 25.752], [5.122, 7.71, 24.276], [7.704, 5.959, 25.374], [6.399, 8.995, 19.014], [1.307, 7.715, 25.794], [8.96, 2.463, 23.793], [5.116, 0.712, 24.274], [3.576, 6.128, 21.554], [4.803, 7.702, 22.234], [6.821, 0.841, 18.978], [10.366, 0.715, 24.277], [7.589, 4.387, 21.355], [3.479, 9.235, 21.598], [3.426, 2.322, 21.696], [6.557, 7.71, 25.8], [1.022, 4.023, 20.394], [5.276, 7.234, 18.589], [7.704, 9.464, 25.371], [0.766, 0.586, 20.587], [1.667, 7.425, 15.494], [9.616, 6.553, 19.842], [2.454, 5.962, 25.371], [6.232, 9.461, 23.986], [2.453, 2.463, 25.38], [8.992, 4.214, 25.748], [10.198, 7.494, 22.137], [1.3, 0.712, 25.804], [7.228, 6.59, 18.373], [2.266, 7.642, 21.988], [7.452, 7.422, 21.007], [10.128, 4.251, 21.968], [8.991, 0.711, 25.75], [3.97, 7.696, 19.964], [2.356, 0.601, 21.971], [8.727, 6.171, 21.678], [6.549, 0.712, 25.8], [3.295, 1.984, 12.806], [3.742, 0.715, 25.748], [1.304, 4.216, 25.806], [10.369, 7.715, 24.273], [8.896, 2.565, 21.68], [0.842, 7.695, 20.451], [10.368, 4.212, 24.28], [2.513, 4.128, 21.797], [8.959, 5.965, 23.789], [8.996, 7.716, 25.742], [3.712, 5.96, 23.788], [2.453, 9.467, 25.37], [3.709, 2.467, 23.794], [5.116, 4.208, 24.28], [1.842, 5.878, 20.208], [6.233, 5.958, 23.989], [8.688, 9.31, 15.349], [4.77, 2.645, 20.075], [1.907, 9.436, 20.194], [6.493, 6.599, 15.717], [9.01, 4.623, 16.522], [4.215, 2.524, 15.324], [4.657, 0.708, 17.429], [4.605, 10.317, 20.1], [0.728, 4.129, 18.252], [3.572, 1.318, 14.325], [6.86, 3.799, 18.937], [9.197, 7.484, 15.098], [2.711, 9.349, 17.104], [5.992, 9.858, 13.567], [6.046, 10.323, 17.57], [6.181, 0.436, 20.684], [10.072, 0.907, 22.138], [2.103, 0.776, 14.965], [6.078, 8.03, 15.51], [10.011, 2.396, 20.074], [6.973, 2.101, 21.112], [9.858, 0.138, 14.433], [5.09, 5.447, 19.917], [10.351, 3.513, 16.871], [0.877, 3.469, 15.557], [2.27, 7.736, 17.025], [8.549, 8.544, 17.275], [4.965, 6.164, 10.005], [4.707, 10.422, 14.219], [6.0, 3.922, 20.377], [1.009, 7.476, 18.187], [5.453, 8.67, 16.854], [6.852, 9.005, 14.577], [3.693, 6.694, 17.333]]}, "structure_after_r2SCAN": {"cell_angstrom": [10.5, 10.5, 31.0], "elements": "O O O O Si O Si O O O O O Si O O Si Si Si O Si Si O O O Si O Si O O Si O O O Si O O O O O Si Si O O Si O O O O O Si Si O O O O O O Si Si O Si O O O Si Si O O Si O O Si O Hf Hf O O O O O O O O O O O O Hf O O Hf Hf O O O Hf Hf O O Hf O Hf Hf O Hf Hf Hf Hf O O Hf O Hf O O O O O O O O O O Hf O O O O Hf Hf Hf Hf O O O O Hf O Hf O O Hf O O O O O O O O Tc O O O Be Tc Tc O O Be O O O O Tc O Tc O O O Tc O O O O", "tags": "0100111100100001010001101111000100100000111011001000101111110001101011012121122222111221122212221112111211211122221211112111212221121222222121111111111111111111111111111111111", "positions_angstrom": [[7.958, 3.794, 7.554], [6.012, 8.497, 9.988], [5.118, 6.359, 5.254], [9.864, 5.05, 6.003], [2.899, 9.688, 9.454], [0.94, 2.836, 9.794], [3.878, 4.957, 10.362], [6.794, 10.074, 12.24], [9.252, 0.925, 7.706], [0.346, 1.408, 5.573], [4.736, 4.064, 11.449], [6.62, 9.999, 7.568], [1.799, 3.466, 8.517], [5.679, 4.941, 7.343], [5.818, 0.955, 5.395], [10.438, 7.746, 12.064], [1.825, 1.175, 6.25], [5.49, 7.346, 11.017], [1.164, 7.209, 6.461], [4.845, 2.131, 5.946], [5.746, 4.946, 5.71], [6.439, 3.604, 9.597], [6.57, 2.148, 11.743], [1.703, 10.051, 6.256], [1.004, 1.298, 10.369], [4.277, 7.528, 12.112], [7.975, 6.164, 11.598], [7.468, 4.629, 11.764], [5.318, 7.782, 7.584], [0.31, 5.913, 7.035], [3.46, 8.271, 5.909], [11.04, 2.469, 17.262], [8.858, 8.914, 8.735], [5.643, 9.071, 8.517], [2.684, 8.701, 10.697], [2.117, 8.838, 8.334], [7.311, 4.863, 5.245], [4.976, 3.59, 5.194], [1.847, 2.175, 7.538], [2.095, 8.552, 6.736], [9.341, 7.472, 9.304], [10.06, 9.234, 12.657], [7.757, 0.553, 9.948], [9.296, 1.217, 6.076], [9.3, 6.624, 12.44], [3.23, 4.008, 9.19], [4.357, 10.012, 8.835], [9.771, 6.56, 8.06], [8.223, 6.554, 10.04], [6.4, 3.652, 8.027], [5.002, 7.804, 5.984], [8.697, 2.614, 5.5], [-0.022, 7.763, 10.434], [8.28, 0.032, 5.527], [10.329, 0.299, 9.887], [8.901, 1.124, 12.276], [2.644, 5.861, 10.942], [8.988, 0.031, 9.028], [7.48, 0.819, 11.542], [1.448, 7.424, 12.583], [6.719, 10.214, 5.931], [3.318, 1.574, 5.672], [5.481, 2.404, 7.456], [0.958, 1.124, 11.995], [10.242, 0.407, 12.805], [8.514, 4.124, 6.058], [2.361, 0.653, 9.804], [6.064, 8.851, 5.306], [6.297, 3.624, 11.193], [6.711, 7.067, 12.05], [1.253, 4.799, 7.767], [2.739, 7.362, 11.593], [7.209, 3.081, 24.018], [9.336, 8.759, 19.423], [8.673, 3.079, 25.411], [8.22, 0.696, 16.31], [6.064, 4.672, 22.147], [1.956, 6.581, 24.022], [1.956, 10.086, 24.018], [1.958, 3.084, 24.028], [9.931, 10.094, 23.821], [4.72, 8.335, 25.777], [5.963, 1.392, 22.155], [8.05, 10.457, 21.509], [10.817, 9.999, 19.967], [7.526, 4.827, 25.84], [4.683, 10.096, 23.822], [8.823, 6.837, 16.772], [2.979, 2.906, 20.185], [4.718, 4.833, 25.788], [6.096, 8.33, 24.312], [8.678, 6.578, 25.41], [7.409, 9.776, 19.103], [2.281, 8.334, 25.83], [9.934, 3.082, 23.829], [6.09, 1.332, 24.31], [4.478, 6.809, 21.628], [5.756, 8.331, 22.262], [7.79, 1.56, 18.872], [11.34, 1.334, 24.313], [8.529, 4.981, 21.383], [4.445, 9.899, 21.645], [4.404, 2.953, 21.726], [7.531, 8.329, 25.836], [1.993, 4.688, 20.449], [6.148, 7.873, 18.603], [8.678, 10.083, 25.407], [1.729, 1.247, 20.613], [2.45, 8.044, 15.599], [10.564, 7.143, 19.901], [3.428, 6.581, 25.407], [7.205, 10.081, 24.022], [3.427, 3.083, 25.416], [9.966, 4.833, 25.784], [11.158, 8.101, 22.183], [2.274, 1.331, 25.84], [8.057, 7.18, 18.644], [3.214, 8.328, 22.05], [8.459, 8.085, 21.107], [11.096, 4.879, 22.018], [9.965, 1.331, 25.786], [4.923, 8.383, 20.005], [3.315, 1.251, 22.012], [9.685, 6.776, 21.742], [7.523, 1.332, 25.836], [3.889, 0.324, 12.255], [4.716, 1.334, 25.784], [2.277, 4.835, 25.842], [11.343, 8.334, 24.308], [9.852, 3.202, 21.714], [1.777, 8.351, 20.513], [11.342, 4.831, 24.316], [3.518, 4.778, 21.823], [9.933, 6.584, 23.824], [9.97, 8.335, 25.778], [4.685, 6.579, 23.824], [3.427, 10.086, 25.406], [4.683, 3.086, 23.83], [6.09, 4.828, 24.316], [2.794, 6.553, 20.274], [7.207, 6.577, 24.025], [9.503, 9.397, 15.284], [5.717, 3.287, 20.064], [2.85, 10.085, 20.248], [6.977, 7.126, 16.258], [9.749, 4.968, 16.902], [4.803, 1.704, 14.422], [5.76, 1.533, 17.175], [5.512, 11.02, 20.044], [1.74, 4.799, 18.303], [4.109, 0.258, 13.914], [7.806, 4.457, 18.998], [9.813, 7.479, 15.178], [3.575, 10.026, 17.159], [6.62, 9.484, 13.565], [7.041, 11.031, 17.51], [7.127, 0.996, 20.61], [11.036, 1.548, 22.156], [2.606, 0.056, 14.622], [6.624, 8.519, 15.691], [10.968, 3.06, 20.112], [7.969, 2.587, 21.07], [10.342, 0.454, 14.401], [5.956, 6.076, 19.986], [11.292, 4.104, 17.004], [1.638, 4.29, 15.587], [3.087, 8.42, 17.104], [9.407, 8.847, 17.271], [5.003, 6.124, 10.024], [5.281, 9.407, 14.368], [6.893, 4.588, 20.406], [1.833, 8.183, 18.27], [6.29, 9.413, 17.027], [7.638, 9.171, 14.684], [4.494, 7.375, 17.418]]}, "run_times": ["melt and quench of 2 cells with the learned potential PET-MAD, 64 runs (175 atoms): 2,237 to 7,540 s each on 4 vCPUs (AMD EPYC, Intel Xeon).", "r²SCAN relaxation, 126 runs (175 atoms): 213 to 1,659 s each on 16 vCPUs (AMD EPYC, Intel Xeon).", "HSE06 single point, 3 runs (175 atoms): 982 to 1,616 s each on 16 vCPUs (AMD EPYC, Intel Xeon)."]}